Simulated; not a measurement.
{"formula": "Pb3As2Te6", "space_group": "R-3m", "property": "effective masses", "method": {"name": "r²SCAN+rVV10 without spin–orbit coupling or phonons, as the bare bands' conductivity masses, averaged over each edge's carriers at 300 K", "program": "The DFT code and BoltzTraP2 26.3.1", "known_error": "In our tests on two lead chalcogenides, of whose gaps spin–orbit coupling takes much, masses without it were about four times the measured ones or more."}, "notes": ["A carrier's mass is the harmonic mean over directions.", "The distance to the next band is the least at one k-point, among the states within 0.1 eV of the edge.", "Coordinates of k are in the reciprocal axes of the conventional cell.", "The remaining notes are on the crystal's structure and ground state.", "The ground state's two gaps alone don't show whether spin–orbit coupling has inverted the bands.", "Without spin–orbit coupling, the gap in r²SCAN+rVV10 of a compound of Pb, Bi or Po can be far wider than the real one, as it is in PbTe and Bi₂Te₃.", "With spin–orbit coupling a gap in r²SCAN+rVV10 is usually too narrow, unless the bands are inverted, so it needn't be nearer the real one than the gap without."], "caution": "Some of these results are doubtful; see the notes after them.", "structure": {"cell": {"a": 4.327, "c": 63.236}, "sites": [["Pb", "3a", 0, 0, 0], ["Pb", "6c", 0, 0, 0.2699], ["As", "6c", 0, 0, 0.4562], ["Te", "6c", 0, 0, 0.095], ["Te", "6c", 0, 0, 0.1879], ["Te", "6c", 0, 0, 0.3649]], "relaxed_in": "r²SCAN+rVV10", "starting_structure": "a guess, made by putting other elements into another crystal's structure, and relaxing or resizing it with learned potentials"}, "values": {"electron_mass_mₑ": 0.42, "electron_masses_by_direction_mₑ": {"in the ab plane": 0.3, "along c": 1.7}, "electron_density_of_states_mass_mₑ": 1.6, "effective_density_of_conduction_states_at_300_K_per_cm3": 5.3e+19, "conduction_bottom_at": "near k = (0.07, 0, 0.23)", "distance_to_the_next_conduction_band_eV": 0.15, "hole_mass_mₑ": 0.21, "hole_masses_by_direction_mₑ": {"in the ab plane": 0.17, "along c": 0.43}, "hole_density_of_states_mass_mₑ": 0.36, "effective_density_of_valence_states_at_300_K_per_cm3": 5.5e+18, "valence_top_at": "zone-boundary point k = (0, 0, 1.5)", "distance_to_the_next_valence_band_eV": 0.18}, "ground_state": {"method": "r²SCAN+rVV10", "program": "dft", "energy_above_hull_meV_per_atom": 54, "magnetic_order": "none"}, "notes_on_the_results": {"notes": ["Spin–orbit coupling, which is left out, takes much of HSE06's gap, so the real masses may be far from these, and even several times lighter.", "HSE06 puts the conduction bottom at zone-boundary point k = (0, 0, 1.5), so the electrons' masses may differ from these.", "Spin–orbit coupling may invert these bands, which would make these masses false."]}, "run_times": {"this_property": ["r²SCAN+rVV10 single point with band energies, 6 runs (11 atoms, 100 k-points): from 7 s (bands at 24 k-points) to 89 s (bands at 320 k-points) on 16 vCPUs, summing to 3.9 min.", "r²SCAN+rVV10 single point with band energies (11 atoms, 100 k-points, bands at 1 k-point): 21 s on 4 vCPUs (Intel Xeon).", "BoltzTraP2, band interpolation and Boltzmann transport (11 atoms, 6 bands, 640 irreducible k-points): 18 s on 4 vCPUs (AMD EPYC).", "Together these used 64 vCPU-minutes."]}}